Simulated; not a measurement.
{"formula": "C17H16BrNO", "space_group": "P2_1", "property": "relaxed structure and formation energy", "method": {"name": "r²SCAN+rVV10", "program": "dft", "known_error": "On molecular and organic crystals with hydrogen in our tests, none with a Hubbard U, it put 14 formation energies 0.1 eV per atom below their measured enthalpies, and made volumes 5% too small, on average. Its competing phases and elements may have used any of our builds. Put on one zero, their energies agreed within 0.13 meV per atom in nine of ten, but about one magnetic run in fifty ended in another state."}, "notes": ["The hull is built from a list of measured and predicted phases of these elements, in the same method. Most of those were relaxed by a learned potential and then loosely by DFT, which in a few left the potential's cell as it was.", "The formation energy leaves out zero-point energy, which matters with so much hydrogen, and in our tests those of compounds rich in N–H bonds lay 0.06 to 0.19 eV per atom below their measured enthalpies.", "The cohesive energy is relative to free atoms, and not to free molecules.", "An organic compound can lie far above the hull and still keep, since its bonds change only over high barriers.", "The groups are judged by their atoms' distances, and leave out bonds to metals.", "A label such as C1 counts that element's sites, in the structure's order.", "The formation energy is relative to graphite, H₂ molecules, O₂ molecules, N₂ molecules and solid Br₂.", "Our list of phases has no other structure of this formula, so none was compared.", "In a crystal of molecules, the gap in r²SCAN+rVV10 was typically 35 to 45% narrower than by G₀W₀ in our tests."], "structure": {"cell": {"a": 8.167, "b": 5.215, "c": 16.074, "beta": 92.5}, "sites": [["C", "2a", 0.0237, 0, 0.3552], ["C", "2a", 0.0475, 0.6372, 0.7212], ["C", "2a", 0.0612, 0.4595, 0.7962], ["C", "2a", 0.109, 0.1643, 0.4203], ["C", "2a", 0.148, 0.471, 0.948], ["C", "2a", 0.1564, 0.5763, 0.8686], ["C", "2a", 0.217, 0.7613, 0.7046], ["C", "2a", 0.2359, 0.5799, 0.0146], ["C", "2a", 0.2554, 0.7927, 0.8572], ["C", "2a", 0.3292, 0.7998, 0.005], ["C", "2a", 0.338, 0.9047, 0.9263], ["C", "2a", 0.332, 0.4786, 0.5945], ["C", "2a", 0.3427, 0.5691, 0.6763], ["C", "2a", 0.4135, 0.8105, 0.2994], ["C", "2a", 0.4272, 0.7185, 0.3806], ["C", "2a", 0.4452, 0.3034, 0.5664], ["C", "2a", 0.4719, 0.484, 0.729], ["H", "2a", 0.0319, 0.3018, 0.2669], ["H", "2a", 0.0615, 0.9085, 0.1846], ["H", "2a", 0.0588, 0.358, 0.422], ["H", "2a", 0.0729, 0.3026, 0.9569], ["H", "2a", 0.1107, 0.0731, 0.4813], ["H", "2a", 0.1175, 0.2789, 0.7778], ["H", "2a", 0.236, 0.1813, 0.4015], ["H", "2a", 0.1973, 0.9042, 0.6552], ["H", "2a", 0.2353, 0.5485, 0.5518], ["H", "2a", 0.3619, 0.024, 0.7726], ["H", "2a", 0.3129, 0.7484, 0.258], ["H", "2a", 0.3358, 0.5877, 0.4028], ["H", "2a", 0.3937, 0.8904, 0.0575], ["H", "2a", 0.41, 0.0765, 0.9179], ["H", "2a", 0.4365, 0.2362, 0.5026], ["H", "2a", 0.4849, 0.5564, 0.7922], ["O", "2a", 0.0167, 0.7679, 0.3625], ["N", "2a", 0.2682, 0.8999, 0.7791], ["Br", "2a", 0.2291, 0.4212, 0.1214]], "relaxed_in": "r²SCAN+rVV10", "before_relaxation": {"source": "a measured one from the Crystallography Open Database", "space_group": "P2_1", "cell": {"a": 8.438, "b": 5.356, "c": 16.356, "beta": 93.62}, "sites": [["C", "2a", 0.0171, 0, 0.3534], ["C", "2a", 0.0588, 0.6227, 0.7236], ["C", "2a", 0.0754, 0.4445, 0.7953], ["C", "2a", 0.0944, 0.1627, 0.4166], ["C", "2a", 0.1512, 0.4556, 0.9465], ["C", "2a", 0.1646, 0.5572, 0.8693], ["C", "2a", 0.2234, 0.7412, 0.7086], ["C", "2a", 0.2326, 0.5652, 0.0135], ["C", "2a", 0.2585, 0.7692, 0.8593], ["C", "2a", 0.3225, 0.7756, 0.006], ["C", "2a", 0.335, 0.8775, 0.9297], ["C", "2a", 0.3366, 0.4766, 0.6012], ["C", "2a", 0.3443, 0.5555, 0.68], ["C", "2a", 0.4251, 0.8001, 0.2952], ["C", "2a", 0.4368, 0.7175, 0.3747], ["C", "2a", 0.4419, 0.3075, 0.5731], ["C", "2a", 0.4663, 0.4644, 0.7316], ["H", "2a", 0.0117, 0.2582, 0.2612], ["H", "2a", 0.0296, 0.8947, 0.1898], ["H", "2a", 0.0322, 0.3112, 0.4218], ["H", "2a", 0.0884, 0.3154, 0.9533], ["H", "2a", 0.1028, 0.0759, 0.468], ["H", "2a", 0.1306, 0.2957, 0.7789], ["H", "2a", 0.1985, 0.2071, 0.401], ["H", "2a", 0.2061, 0.8667, 0.6654], ["H", "2a", 0.2571, 0.5394, 0.5649], ["H", "2a", 0.3162, 0.0173, 0.7795], ["H", "2a", 0.3428, 0.7437, 0.2594], ["H", "2a", 0.3642, 0.603, 0.3931], ["H", "2a", 0.3744, 0.8483, 0.0519], ["H", "2a", 0.3952, 0.0213, 0.9243], ["H", "2a", 0.4316, 0.2535, 0.519], ["H", "2a", 0.4747, 0.5163, 0.7859], ["O", "2a", 0.0187, 0.775, 0.3605], ["N", "2a", 0.2745, 0.8714, 0.783], ["Br", "2a", 0.22, 0.4112, 0.1181]]}}, "values": {"formation_energy_eV_per_atom": -0.076, "energy_above_hull_meV_per_atom": 202, "cohesive_energy_eV_per_atom": 5.01, "band_gap_eV": 2.6, "gap_is_direct": true, "least_direct_gap_eV": 2.6, "density_g_per_cm3": 1.6, "volume_Å3_per_atom": 9.5, "magnetic_order": "none", "covalent_groups_of_non_metals_per_formula_unit": {"C17H16BrNO": 1}, "dimensions_of_bonding": 0, "is_polar": true, "nearest_neighbours_Å": {"H–N": 1.01, "C–H": 1.08, "C–O": 1.22, "C–C": 1.38, "C–N": 1.38, "C–Br": 1.91}, "neighbours": {"C1": "1 O at 1.22 Å and 2 C at 1.50 and 1.52 Å", "C2": "1 H at 1.10 Å and 3 C (2 at 1.52 and 1 at 1.56 Å)", "C3": "2 H at 1.09 Å (106° apart) and 2 C at 1.50 and 1.52 Å (C–C–C 113°)", "C4": "3 H (2 at 1.09 and 1 at 1.10 Å) and 1 C at 1.50 Å", "C5, C10, C11, C12, C14, C15, C16 and C17": "1 H at 1.08 to 1.09 Å and 2 C at 1.38 to 1.40 Å (C–C–C 119 to 121°)", "C6 and C13": "3 C at 1.39 to 1.52 Å", "C7": "1 H at 1.10 Å, 1 N at 1.45 Å and 2 C at 1.52 and 1.56 Å", "C8": "2 C at 1.38 and 1.39 Å (121° apart) and 1 Br at 1.91 Å", "C9": "1 N at 1.38 Å and 2 C at 1.40 Å", "H1, H2, H3, H4, H5, H6, H7, H8, H9, H11, H12, H13, H14, H15 and H16": "1 C at 1.08 to 1.10 Å", "H10": "1 N at 1.01 Å", "O": "1 C at 1.22 Å", "N": "1 H at 1.01 Å and 2 C at 1.38 and 1.45 Å (C–N–C 121°)", "Br": "1 C at 1.91 Å"}, "lowest_mixture_of_other_formulas": [{"formula": "C", "share_of_atoms": 0.403}, {"formula": "CH4", "space_group": "I-43m", "share_of_atoms": 0.347, "formation_energy_eV_per_atom": -0.258, "structure_is_from": "the Materials Project"}, {"formula": "NH4Br", "space_group": "P-43m", "share_of_atoms": 0.167, "formation_energy_eV_per_atom": -0.6, "structure_is_from": "the Materials Project"}, {"formula": "H2O", "space_group": "R-3", "share_of_atoms": 0.083, "formation_energy_eV_per_atom": -1.067, "structure_is_from": "the Materials Project"}], "energy_above_that_mixture_meV_per_atom": 202}, "measured": ["Measured at an unlisted temperature: a = 8.438 Å, b = 5.356 Å, c = 16.356 Å and β = 93.62° (Liu et al., Organic & biomolecular chemistry, 2012; COD 7152548). The relaxed volume is 7.3% smaller. In the measured cell, the relaxed fractional coordinates put every atom but H within 0.15 Å of its measured place, and every H within 0.41 Å. A measured place of H is often rough, above all where it was found with X-rays, which hardly see H and put it too near the atom that it is bonded to."], "notes_on_the_results": {"notes": ["DFT reaches this structure both by itself and after a learned potential has taken the relaxation's first steps. No distortion of lower symmetry was looked for, except any that an order of spins or orbitals brings, so the crystal may be unstable against one.", "Its volume ends 7% smaller than in the measured structure from which it began. The calculation leaves out thermal and zero-point expansion.", "The strongest bonds, judged by their lengths, form separate C₁₇H₁₆ONBr groups, and the shortest contact between those is H–H at 2.27 Å. Between atoms other than H it is C–O at 3.36 Å.", "No moments survive from a start with parallel spins.", "The band gap is direct, at Γ. The valence bands are as high at the zone-boundary point k = (0, 0, 0.5), to within 0.01 eV. Here k is in the reciprocal axes of the conventional cell."]}, "run_times": {"relaxation_and_ground_state": ["The learned potential PET-MAD, first guess at the structure, which DFT may not use (72 atoms): 32 s on 4 vCPUs (Intel Xeon).", "r²SCAN+rVV10 single point, 2 runs (72 atoms, 12 k-points, spin-polarised): 18 to 36 s each on 16 vCPUs.", "r²SCAN+rVV10 relaxation, 3 runs (72 atoms): from 34 s (8 k-points, 10 steps) to 41 s (12 k-points, 16 steps) on 16 vCPUs, summing to 1.8 min.", "r²SCAN+rVV10 single point with band energies, 2 runs (72 atoms, 12 k-points): 11 s (bands at 10 k-points) and 21 s (bands at 42 k-points) on 16 vCPUs.", "Together these used 54 vCPU-minutes."]}}